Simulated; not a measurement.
{"formula": "Ca4NpN4", "space_group": "C2/m", "property": "band gap", "method": {"name": "HSE06, without phonons or spin–orbit coupling", "program": "dft", "known_error": "We have no test on such magnets, and in our tests on four magnetic dioxides of actinides HSE06 missed the measured gap by 0.3 eV on average."}, "notes": ["Whether the gap is direct is judged in the zone of the magnetic cell, which is 4 times as large as the crystal's primitive cell and folds its bands.", "Spin–orbit coupling, which is left out, splits a partly filled f shell, and may change this gap markedly.", "The remaining notes are on the crystal's structure and ground state.", "A partly filled 5f shell has several states in r²SCAN, and a calculation can end in one that is up to 0.1 eV per atom above the lowest, with another gap and another ranking of the magnetic orders.", "The ground state's moments on neptunium are the spins alone, without the orbital moments that spin–orbit coupling brings. The real moments on neptunium, and their order, may be quite different, or they may vanish.", "r²SCAN puts the filled 5f levels of neptunium too high and the empty ones too low, so the real gap may be much wider than r²SCAN's.", "r²SCAN can choose the wrong magnetic order, or give one to a crystal that really has none."], "caution": "Some of these results are doubtful; see the notes after them.", "structure": {"cell": {"a": 11.698, "b": 3.53, "c": 8.628, "beta": 121.26}, "sites": [["Ca", "4i", 0.2021, 0, 0.8082], ["Ca", "4i", 0.3899, 0, 0.61], ["Np", "2a", 0, 0, 0], ["N", "4i", 0.1796, 0, 0.2666], ["N", "4i", 0.4158, 0, 0.0865]], "relaxed_in": "r²SCAN", "starting_structure": "a calculated one from the Alexandria database"}, "values": {"band_gap_eV": 1.07, "gap_type": "indirect", "least_direct_gap_eV": 1.15, "band_gap_with_spin_orbit_eV": null}, "ground_state": {"method": "r²SCAN", "program": "dft", "energy_above_hull_meV_per_atom": 24, "band_gap_eV": 0.51, "band_gap_with_spin_orbit_eV": 0.5, "magnetic_order": "antiferromagnetic"}, "notes_on_the_results": {"notes": ["HSE06's state is the lower of two that were found with the d or f orbitals filled differently, by 8 meV per atom.", "HSE06 with spin–orbit coupling isn't set up here for magnets. The change that the coupling makes in r²SCAN would leave a gap of 1.06 eV, but what it does to this partly filled shell there needn't hold in HSE06.", "The remaining notes are on the crystal's structure and ground state.", "The ground state's band edges weren't searched for again with spin–orbit coupling, so its gap with that may be too wide."]}, "run_times": {"this_property": ["HSE06 single point with band energies, 2 runs (36 atoms, 18 k-points, bands at 8 k-points, spin-polarised): 27 min to 2.4 h each on 32 vCPUs (Intel Xeon).", "PBEsol+U single point, 2 runs (36 atoms, 6 k-points, spin-polarised): 3.4 to 11 min each on 4 vCPUs (Intel Xeon).", "PBEsol+U search for the lowest filling of the orbitals (36 atoms, 6 k-points, spin-polarised, light settings): 19 min on 4 vCPUs (Intel Xeon).", "Together these used 95 vCPU-hours."]}}